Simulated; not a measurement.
{"formula": "AgMgIrF6", "space_group": "P-31c", "property": "spin–orbit splittings at the band edges", "method": {"name": "r²SCAN with spin–orbit coupling", "program": "dft", "known_error": "In our tests on 11 semiconductors with no atom heavier than tellurium, r²SCAN's split-off energies were typically 5% under the measured ones (in Carrier and Wei, arXiv:cond-mat/0403409), while its gaps are usually too narrow, and its spin splittings have had only one test against measurement (Sakano et al., arXiv:1205.3005)."}, "notes": ["The bands, and so the gap, were made self-consistent with spin–orbit coupling, with no atom moved.", "The crystal has an inversion, which with time reversal keeps every level twofold, so no band's spins are split.", "The remaining notes are on the crystal's structure and ground state.", "r²SCAN puts Cu's and Ag's filled d levels too high, so such a compound's gap is typically 1 to 2 eV too narrow, and can close.", "With spin–orbit coupling a gap in r²SCAN is usually too narrow, so it needn't be nearer the real one than the gap without."], "structure": {"cell": {"a": 5.311, "c": 10.401}, "sites": [["Ag", "2b", 0, 0, 0], ["Mg", "2c", "1/3", "2/3", 0.25], ["Ir", "2d", "2/3", "1/3", 0.25], ["F", "12i", 0.0028, 0.3584, 0.1488]], "relaxed_in": "r²SCAN", "starting_structure": "a calculated one from the Alexandria database"}, "values": {"r²SCAN_gap_without_the_coupling_eV": 2.54, "r²SCAN_gap_with_the_coupling_eV": 2.22, "valence_top_at": "Γ", "conduction_bottom_at": "Γ", "valence_spin_splitting_meV": 0, "valence_spin_splitting_coefficient_α_eV_Å": 0, "conduction_spin_splitting_meV": 0, "conduction_spin_splitting_coefficient_α_eV_Å": 0}, "ground_state": {"method": "r²SCAN", "program": "dft", "energy_above_hull_meV_per_atom": 59, "magnetic_order": "none"}, "notes_on_the_results": {"notes": ["Without the coupling, neither edge is a threefold level that lies clear of the other bands, so no split-off energy is given."]}, "run_times": {"this_property": ["r²SCAN+SOC single point with band energies (18 atoms, 48 k-points, with a search for the band edges over many further k-points): 13 s on 16 vCPUs (AMD EPYC)."]}}